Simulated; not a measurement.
{"formula": "Mg2SnGeN4", "space_group": "Pmn2_1", "property": "Seebeck coefficient against doping and temperature", "of": {"carriers": "holes"}, "method": {"name": "Boltzmann equation at a constant relaxation time, on HSE06's bands with spin–orbit coupling, as our own script fitted them to its levels and r²SCAN's", "program": "The DFT code and BoltzTraP2 26.3.1"}, "notes": ["BoltzTraP2 interpolated the bands from 258 k-points that symmetry leaves distinct, and misses further points near the edges by about 2 meV.", "Each mass is that of one parabolic band with as many holes and the same conductivity or Seebeck coefficient.", "The values without an axis are for grains of all orientations side by side.", "While one sign of carrier conducts, the coefficient depends on how the relaxation time changes with energy, and not on its length. The second set of values has scattering in proportion to the density of states, which in doped crystals missed measurements by more, nearly always falling short, and sometimes had the wrong sign.", "Doping only moves the Fermi level in the static crystal's bands, which is crude at 10²¹ per cm³. Phonon drag and polarons are left out, and whether the crystal can be so doped or so heated isn't calculated.", "The remaining notes are on the crystal's structure and ground state.", "The gap in r²SCAN is typically 20 to 30% too narrow, by our tests."], "caution": "Some of these results are doubtful; see the notes after them.", "values": {"net_doping_per_cm3": [1e+18, 1e+19, 1e+20, 1e+21], "seebeck_coefficient_microvolt_per_K": {"300 K": [629, 432, 239, 104], "600 K": [748, 550, 355, 182], "900 K": [810, 611, 414, 225]}, "seebeck_coefficient_with_scattering_by_density_of_states_microvolt_per_K": {"300 K": [562, 365, 176, 28], "600 K": [661, 463, 267, 99], "900 K": [728, 530, 333, 152]}, "seebeck_coefficient_by_axis_microvolt_per_K": {"a": {"300 K": [626, 428, 235, 100], "600 K": [744, 546, 351, 180], "900 K": [803, 605, 408, 219]}, "b": {"300 K": [628, 431, 241, 106], "600 K": [764, 566, 372, 204], "900 K": [844, 646, 449, 263]}, "c": {"300 K": [646, 449, 260, 114], "600 K": [758, 560, 364, 181], "900 K": [814, 616, 418, 227]}}, "conductivity_over_relaxation_time_1e18_per_ohm_m_s": {"300 K": [0.019, 0.19, 1.9, 15], "600 K": [0.015, 0.15, 1.5, 14], "900 K": [0.013, 0.13, 1.3, 12]}, "conductivity_over_relaxation_time_by_axis_1e18_per_ohm_m_s": {"a": {"300 K": [0.043, 0.43, 4.2, 32], "600 K": [0.034, 0.33, 3.3, 29], "900 K": [0.027, 0.27, 2.7, 25]}, "b": {"300 K": [0.005, 0.05, 0.49, 3.9], "600 K": [0.0042, 0.042, 0.42, 3.9], "900 K": [0.004, 0.04, 0.4, 3.9]}, "c": {"300 K": [0.0094, 0.094, 0.94, 9.3], "600 K": [0.0086, 0.086, 0.85, 8.1], "900 K": [0.0074, 0.074, 0.74, 7.0]}}, "fermi_level_below_the_valence_band_top_eV": {"300 K": [-0.12, -0.06, 0.0, 0.11], "600 K": [-0.31, -0.19, -0.07, 0.07], "900 K": [-0.53, -0.35, -0.17, 0.02]}, "conductivity_mass_in_electron_masses": {"300 K": [1.5, 1.5, 1.5, 1.9], "600 K": [1.8, 1.8, 1.9, 2.1], "900 K": [2.2, 2.2, 2.2, 2.3]}, "seebeck_mass_in_electron_masses": {"300 K": [2.9, 2.9, 2.9, 3.8], "600 K": [3.6, 3.6, 3.7, 4.1], "900 K": [3.9, 3.9, 3.9, 4.0]}, "highest_power_factor_over_relaxation_time_1e10_W_per_m_K2_s": {"300 K": 16, "600 K": 45, "900 K": 61}, "doping_at_that_power_factor_per_cm3": {"300 K": 1e+21, "600 K": 1e+21, "900 K": 1e+21}, "seebeck_coefficient_at_that_power_factor_microvolt_per_K": {"300 K": 104, "600 K": 182, "900 K": 225}, "gap_of_these_bands_eV": 2.73}, "structure": {"cell": {"a": 6.532, "b": 5.856, "c": 5.329}, "sites": [["Mg", "4b", 0.249, 0.1658, 0], ["Sn", "2a", 0, 0.3462, 0.4962], ["Ge", "2a", 0, 0.6665, 0.9935], ["N", "2a", 0, 0.364, 0.1066], ["N", "2a", 0, 0.6693, 0.6445], ["N", "4b", 0.2337, 0.824, 0.1063]], "relaxed_in": "r²SCAN", "starting_structure": "a calculated one from the Alexandria database"}, "ground_state": {"method": "r²SCAN", "program": "dft", "energy_above_hull_meV_per_atom": 19, "magnetic_order": "none"}, "notes_on_the_results": {"notes": ["The bands are r²SCAN's, corrected by a fit to HSE06's own levels at 52 k-points. Near the edges the fit misses a point that is left out of it by about 18 meV, on average.", "The bands have a gap of 2.73 eV, against a gap of 1.95 eV in r²SCAN with spin–orbit coupling.", "Within 0.3 eV of their top, the valence bands have maxima at Γ (one valley), at a point near k = (0.17, 0, 0) (2 valleys, with one spin, 0.04 eV lower), at Γ (one valley, 0.05 eV lower) and at Γ (one valley, 0.23 eV lower). Here k is in the reciprocal axes of the conventional cell. Near the valence band's top the fit misses one of HSE06's own levels by 46 meV, so a valley there may be only the fit's, and the holes' masses and coefficients may be well off. Valleys with a barrier of under 15 meV between them count as one. Where the coupling parts the spins, a valley that is named for a point may lie beside it.", "The highest power factor is sought among the dopings of 10¹⁷ to 10²¹ per cm³ that give the coefficient the carriers' own sign, and leave the Fermi level within 0.5 eV of the gap. At 300, 600 and 900 K it is still rising at one of those limits."], "on_the_method": {"known_error": "In our only tests with gaps over 1 eV in r²SCAN, on three oxides and TiCoSb, whose gaps reach 2.2 eV, it fell short of all 14 measured coefficients, typically by a third."}}, "run_times": {"this_property": ["r²SCAN+SOC single point with band energies, 8 runs (16 atoms, 48 k-points): from 17 s (bands at 10 k-points) to 49 s (bands at 109 k-points) on 16 vCPUs (AMD EPYC), summing to 4.1 min.", "Gaussian-process model of a hybrid's correction to the bands, 4 runs: 1 to 2 s each on 4 vCPUs (AMD EPYC), summing to 7 s.", "HSE06+SOC single point with band energies, 3 runs (16 atoms, 24 k-points, light settings): from 3.9 min (bands at 12 k-points) to 6.5 min (bands at 18 k-points) on 16 vCPUs (AMD EPYC), summing to 16 min.", "BoltzTraP2, band interpolation and Boltzmann transport (16 atoms, 16 bands, 258 irreducible k-points): 11 s on 4 vCPUs (AMD EPYC).", "BoltzTraP2, band interpolation and search for valleys (16 atoms, 16 bands, 258 irreducible k-points): 9 s on 4 vCPUs (AMD EPYC).", "Together these used 5.3 vCPU-hours."]}}